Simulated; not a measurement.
{"formula": "CrAs", "space_group": "P6_3/mmc", "property": "the elastic constants, and the bulk, shear and Young's moduli", "method": {"name": "small strains, starting from the crystal as relaxed in PBE+U (U = 2.8 eV on Cr)", "program": "our DFT code", "run_in": "PBE+U", "as_run": ["Our DFT code strained the relaxed crystal, in PBE+U."], "in_general": "The cell is strained slightly along each independent direction, its atoms are relaxed, and the elastic constants are read from the stresses, in the ground state's own method and magnetic order. The moduli are Hill's means for a dense polycrystal at 0 K. They say how a perfect crystal gives at first, and nothing of when it yields or breaks. Our DFT code, VASP or ABINIT gives the forces and stresses, and our own scripts fit the constants to them. Outside our DFT code they also relax the atoms, and they correct VASP's stress for its cutoff."}, "notes": ["Our DFT code strained the relaxed crystal, in PBE+U."], "values": {"bulk_modulus_in_GPa": 84, "shear_modulus_in_GPa": 42, "Young's_modulus_in_GPa": 107}, "structure": {"cell": {"a": 3.682, "c": 6.115}, "sites": [["Cr", "2a", 0, 0, 0], ["As", "2c", "1/3", "2/3", 0.25]], "relaxed_in": "PBE+U (U = 2.8 eV on Cr)", "starting_structure": "a measured one from the Crystallography Open Database"}, "notes_on_the_results": {"notes": ["Elastic constants in GPa (atoms relaxed under strains of about 2%, x along a and y in the plane of a and b, averaged over magnetic domains): C₁₁ = 121, C₁₂ = 60.0, C₁₃ = 63.3, C₃₃ = 140, C₄₄ = 62.2.", "A polycrystal, by Hill's mean: bulk modulus 83.7 GPa, shear modulus 41.8 GPa, Young's modulus 107 GPa, Poisson's ratio 0.29."]}, "run_times": {"this_calculation": ["Our DFT code, PBE+U relaxation in a fixed cell for the elastic constants, 7 runs (8 atoms, 2,178 k-points, spin-polarised): from 45 s (1 step) to 4.8 min (3 steps) on 16 vCPUs, summing to 22 min."]}}